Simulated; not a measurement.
{"formula": "Sc3Ni2Zn9", "space_group": "Immm", "property": "relaxed structure and formation energy", "method": {"name": "r²SCAN", "program": "dft", "known_error": "On alloys and other crystals with few anions or none in our tests, it missed measured formation enthalpies by 0.05 eV per atom and volumes by 1.5% on average. Its competing phases and elements may have used any of our builds. Put on one zero, their energies agreed within 0.13 meV per atom in nine of ten, but about one magnetic run in fifty ended in another state."}, "notes": ["A learned potential took the relaxation's first steps, and DFT finished it. No distortion of lower symmetry was looked for, except any that an order of spins or orbitals brings, so the crystal may be unstable against one.", "The hull is built from a list of measured and predicted phases of these elements, in the same method. Most of those were relaxed by a learned potential and then loosely by DFT, which in a few left the potential's cell as it was.", "In our tests the cohesive energies of 22 transition metals missed by 0.4 eV per atom on average, and a compound carries its elements' errors in proportion.", "The states at the Fermi level are averaged over about 0.1 eV.", "A label such as Sc1 counts that element's sites, in the structure's order.", "The formation energy is relative to hcp Sc (ferromagnetic in r²SCAN, unlike the real metal; the moments lower that metal by about 40 meV per Sc atom), ferromagnetic fcc Ni and hcp Zn.", "Our list of phases has no other structure of this formula, so none was compared."], "values": {"formation_energy_eV_per_atom": -0.334, "energy_above_hull_meV_per_atom": 34, "cohesive_energy_eV_per_atom": 2.81, "band_gap_eV": 0.0, "states_at_fermi_level_per_eV_per_atom": 0.64, "unenhanced_sommerfeld_coefficient_mJ_per_K2_per_mol_of_atoms": 1.52, "density_g_per_cm3": 6.53, "volume_Å3_per_atom": 15.27, "magnetic_order": "none", "dimensions_of_bonding": 3, "is_polar": false, "nearest_neighbours_Å": {"Zn–Zn": 2.47, "Ni–Zn": 2.49, "Sc–Ni": 2.66, "Sc–Zn": 2.91}, "neighbours": {"Sc1": "12 Zn (8 at 2.91 and 4 at 2.92 Å) and 2 Sc at 3.33 Å", "Sc2": "2 Ni at 2.66 Å (63° apart), 12 Zn at 3.00 to 3.14 Å and 1 Sc at 3.33 Å", "Ni": "8 Zn (2 at 2.49, 2 at 2.52 and 4 at 2.64 Å), 2 Sc at 2.66 Å and 1 Ni at 2.79 Å", "Zn1": "4 Zn at 2.50 Å, 4 Ni at 2.52 Å and 4 Sc at 3.09 Å", "Zn2": "5 Zn at 2.47 to 2.93 Å, 2 Ni at 2.64 Å and 4 Sc (1 at 2.92, 2 at 3.02 and 1 at 3.14 Å)", "Zn3": "5 Zn (3 at 2.47, 1 at 2.66 and 1 at 3.17 Å), 1 Ni at 2.49 Å and 4 Sc (2 at 2.91 and 2 at 3.00 Å)"}, "lowest_mixture_of_other_formulas": [{"formula": "ScZn3", "space_group": "Pnma", "share_of_atoms": 0.571, "formation_energy_eV_per_atom": -0.359, "structure_is_by_analogy": true}, {"formula": "ScNi2Zn3", "space_group": "Imm2", "share_of_atoms": 0.429, "formation_energy_eV_per_atom": -0.379, "structure_is_from": "our own calculations"}], "energy_above_that_mixture_meV_per_atom": 34}, "structure": {"cell": {"a": 4.198, "b": 9.111, "c": 11.178}, "sites": [["Sc", "2a", 0, 0, 0], ["Sc", "4i", 0, 0, 0.2977], ["Ni", "4h", 0, 0.153, 0.5], ["Zn", "2d", 0.5, 0, 0.5], ["Zn", "8l", 0, 0.2774, 0.1313], ["Zn", "8l", 0, 0.3644, 0.3582]], "relaxed_in": "r²SCAN", "before_relaxation": {"source": "a calculated one from the Alexandria database", "space_group": "Immm", "cell": {"a": 4.242, "b": 9.246, "c": 11.304}, "sites": [["Sc", "2a", 0, 0, 0], ["Sc", "4i", 0, 0, 0.2981], ["Ni", "4h", 0, 0.152, 0.5], ["Zn", "2d", 0.5, 0, 0.5], ["Zn", "8l", 0, 0.2777, 0.1326], ["Zn", "8l", 0, 0.3651, 0.3593]]}}, "notes_on_the_results": {"notes": ["The relaxed crystal is itself among the listed phases, one from Alexandria.", "No lower state came from starting with parallel spins."]}, "run_times": {"relaxation_and_ground_state": ["The learned potential PET-OMat, first guess at the structure, which DFT may not use (14 atoms): 11 s on 4 vCPUs (AMD EPYC).", "r²SCAN single point, 4 runs (14 atoms): from 15 s (160 k-points, light settings) to 28 s (160 k-points, spin-polarised, light settings) on 4 vCPUs (AMD EPYC), summing to 88 s.", "r²SCAN single point (14 atoms, 432 k-points): 14 s on 16 vCPUs (AMD EPYC).", "r²SCAN relaxation (14 atoms, 192 k-points, 5 steps): 16 s on 16 vCPUs (AMD EPYC).", "r²SCAN single point with band energies (14 atoms, 288 k-points, bands at 193 k-points): 17 s on 16 vCPUs (AMD EPYC).", "Together these used 19 vCPU-minutes."]}}